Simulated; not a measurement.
{"formula": "Sc3CuSe", "space_group": "C2/m", "property": "relaxed structure and formation energy", "method": {"name": "r²SCAN", "program": "dft", "known_error": "On compounds other than oxides and halides in our tests, it missed measured formation enthalpies by 0.06 eV per atom and volumes by 1.6% on average. Its competing phases and elements may have used any of our builds. Put on one zero, their energies agreed within 0.13 meV per atom in nine of ten, but about one magnetic run in fifty ended in another state."}, "notes": ["A learned potential took the relaxation's first steps, and DFT finished it. No distortion of lower symmetry was looked for, except any that an order of spins or orbitals brings, so the crystal may be unstable against one.", "The hull is built from a list of measured and predicted phases of these elements, in the same method. Most of those were relaxed by a learned potential and then loosely by DFT, which in a few left the potential's cell as it was.", "In our tests the cohesive energies of 22 transition metals missed by 0.4 eV per atom on average, and a compound carries its elements' errors in proportion.", "The states at the Fermi level are averaged over about 0.1 eV.", "A label such as Sc1 counts that element's sites, in the structure's order.", "The formation energy is relative to hcp Sc (ferromagnetic in r²SCAN, unlike the real metal; the moments lower that metal by about 40 meV per Sc atom), fcc Cu and trigonal Se.", "Our list of phases has no other structure of this formula, so none was compared.", "r²SCAN can give a metal moments that are too large, or that the real one lacks, and can choose the wrong order."], "structure": {"cell": {"a": 19.762, "b": 3.595, "c": 5.64, "beta": 98.09}, "sites": [["Sc", "4i", 0.0025, 0, 0.2529], ["Sc", "4i", 0.1929, 0, 0.1165], ["Sc", "4i", 0.3717, 0, 0.4294], ["Cu", "4i", 0.23, 0, 0.6237], ["Se", "4i", 0.4136, 0, 0.9617]], "relaxed_in": "r²SCAN", "before_relaxation": {"source": "a calculated one from the Alexandria database", "space_group": "C2/m", "cell": {"a": 19.844, "b": 3.613, "c": 5.636, "beta": 98.4}, "sites": [["Sc", "4i", 0.0025, 0, 0.2542], ["Sc", "4i", 0.1928, 0, 0.1118], ["Sc", "4i", 0.3731, 0, 0.4308], ["Cu", "4i", 0.2294, 0, 0.6247], ["Se", "4i", 0.4138, 0, 0.9611]]}}, "values": {"formation_energy_eV_per_atom": -0.776, "energy_above_hull_meV_per_atom": 82, "cohesive_energy_eV_per_atom": 4.48, "band_gap_eV": 0.0, "states_at_fermi_level_per_eV_per_atom": 0.5, "unenhanced_sommerfeld_coefficient_mJ_per_K2_per_mol_of_atoms": 1.18, "density_g_per_cm3": 4.64, "volume_Å3_per_atom": 19.84, "magnetic_order": "antiferromagnetic", "kind_of_order_is_decided_in_this_method": true, "net_moment_μB_per_formula_unit": 0.0, "dimensions_of_bonding": 3, "is_polar": false, "nearest_neighbours_Å": {"Cu–Cu": 2.47, "Sc–Cu": 2.66, "Sc–Se": 2.76, "Sc–Sc": 2.8}, "neighbours": {"Sc1": "8 Sc (2 at 2.80 to 2.84 and 6 at 3.37 to 3.59 Å) and 4 Se (2 at 2.83 and 2 at 2.86 Å)", "Sc2": "4 Cu (2 at 2.66, 1 at 2.85 and 1 at 2.97 Å), 2 Se at 2.76 Å and 9 Sc at 3.30 to 3.72 Å", "Sc3": "3 Cu (2 at 2.68 and 1 at 3.15 Å), 2 Se at 2.87 and 3.00 Å and 11 Sc at 3.37 to 3.72 Å", "Cu": "2 Cu at 2.47 Å and 7 Sc at 2.66 to 3.15 Å", "Se": "8 Sc at 2.76 to 3.00 Å"}, "lowest_mixture_of_other_formulas": [{"formula": "Sc2Cu", "space_group": "Pnma", "share_of_atoms": 0.6, "formation_energy_eV_per_atom": -0.205, "structure_is_by_analogy": true}, {"formula": "ScSe", "space_group": "P6_3/mmc", "share_of_atoms": 0.4, "formation_energy_eV_per_atom": -1.836, "structure_is_by_analogy": true}], "energy_above_that_mixture_meV_per_atom": 82}, "notes_on_the_results": {"notes": ["Through its 4 Se, Sc1 shares a face with 1 Sc, edges with 6 Sc, and corners with 12 Sc (Sc–Se–Sc 71 to 153°). Through its 2 Se, Sc2 shares edges with 2 Sc, and corners with 10 Sc (Sc–Se–Sc 75 to 153°). Through its 2 Se, Sc3 shares corners with 14 Sc (Sc–Se–Sc 71 to 148°). That count leaves out Cu.", "The ScSe in the mixture lies 33 meV per atom below a measured form, which is in space group Fm-3m (COD 1537916)."]}, "run_times": {"relaxation_and_ground_state": ["The learned potential PET-MAD, first guess at the structure, which DFT may not use (10 atoms): 15 s on 4 vCPUs (AMD EPYC).", "r²SCAN single point, 2 runs (10 atoms): 21 s (200 k-points, light settings) and 34 s (60 k-points, spin-polarised) on 4 vCPUs (Intel Xeon).", "r²SCAN single point, 12 runs (spin-polarised): from 16 s (10 atoms, 200 k-points, light settings) to 93 s (20 atoms, 100 k-points, light settings) on 16 vCPUs, summing to 8.8 min.", "r²SCAN relaxation, 3 runs (spin-polarised, 6 steps): from 60 s (10 atoms, 200 k-points) to 1.8 min (20 atoms, 144 k-points) on 16 vCPUs (Intel Xeon), summing to 4.6 min.", "r²SCAN single point, 5 runs (spin-polarised, light settings): from 84 s to 2.8 min (both of those: 20 atoms, 100 k-points) on 16 vCPUs (Intel Xeon), summing to 9.5 min.", "r²SCAN single point with band energies (20 atoms, 240 k-points, bands at 168 k-points, spin-polarised): 2.5 min on 16 vCPUs (Intel Xeon).", "Together these used 6.8 vCPU-hours."]}}